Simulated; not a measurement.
{"formula": "MgRh6P4", "space_group": "P-6m2", "property": "plasma frequency and Fermi velocity", "method": {"name": "r²SCAN", "program": "The DFT code and BoltzTraP2 26.3.1", "known_error": "In our tests on 28 metals, its plasma frequencies missed the measured ones by 13% in the median and were mostly too high, most of all in the magnets Fe and FeSn, at 1.7 and 2.6 times the measured."}, "notes": ["BoltzTraP2 interpolated the bands from 1820 irreducible k-points. The sums over the Fermi surface are at 300 K, without spin–orbit coupling. The plasma frequency is Drude's, unscreened. All electrons are taken to have one mean free path λ, which isn't calculated. Correlations that make electrons heavier are left out."], "values": {"plasma_frequency_eV": 2.59, "rms_fermi_velocity_1e5_m_per_s": 3.03, "resistivity_times_mean_free_path_1e-16_ohm_m2": 24.3, "lowest_plasma_frequency_eV": 2.59, "highest_plasma_frequency_eV": 2.59, "resistivity_times_mean_free_path_along_best_axis_1e-16_ohm_m2": 23.9, "resistivity_times_mean_free_path_along_worst_axis_1e-16_ohm_m2": 24.5}, "structure": {"cell": {"a": 7.026, "c": 3.532}, "sites": [["Mg", "1a", 0, 0, 0], ["Rh", "3j", 0.5339, 0.4661, 0], ["Rh", "3k", 0.1923, 0.8077, 0.5], ["P", "1c", "1/3", "2/3", 0], ["P", "3k", 0.8135, 0.1865, 0.5]], "relaxed_in": "r²SCAN", "starting_structure": "a measured one from the Crystallography Open Database"}, "ground_state": {"method": "r²SCAN", "program": "dft", "energy_above_hull_meV_per_atom": 32, "magnetic_order": "none"}, "notes_on_the_results": {"notes": ["The plasma frequency is 2.59 eV in the ab plane and 2.59 along c, with a root mean square of 2.59.", "The resistivity times λ is 24.5 × 10⁻¹⁶ Ω m² in the ab plane and 23.9 along c, with a harmonic mean of 24.3."]}, "run_times": {"this_property": ["r²SCAN single point with band energies (11 atoms, 396 k-points, bands at 56 k-points): 24 s on 4 vCPUs (AMD EPYC).", "r²SCAN single point with band energies, 9 runs (11 atoms, 396 k-points): from 12 s (bands at 140 k-points) to 69 s (bands at 910 k-points) on 16 vCPUs (AMD EPYC), summing to 3.8 min.", "BoltzTraP2, band interpolation and Boltzmann transport, 5 runs (11 atoms, 4 bands): from 3 s (56 irreducible k-points) to 33 s (1,820 irreducible k-points) on 4 vCPUs (AMD EPYC), summing to 51 s.", "Together these used 66 vCPU-minutes."]}}